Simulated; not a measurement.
{"formula": "MoO2", "space_group": "P4_2/mnm", "property": "phonon spectrum", "method": {"name": "harmonic phonons by finite displacements in r²SCAN+U", "program": "The DFT code for the forces and phonopy 4.13 for the interpolation, with our own scripts for the force constants and sums", "known_error": "In our tests on crystals that r²SCAN makes magnetic metals, the highest optical frequency at Γ, without any longitudinal shift, was typically 4% from the measured one and at worst 19% (12 crystals), but it gave a stable ferromagnet (hcp Co) a large imaginary mode in two programs."}, "notes": ["The force constants are from frozen waves at 7 distinct wavevectors, on a superlattice that is at least 11 Å across.", "The electrons are smeared by 0.15 eV, which weakens any anomaly that comes from the Fermi surface.", "The sums over the modes are given whether or not the crystal survives to each temperature, and leave out anharmonicity, thermal expansion, the electrons' part and the spins' part.", "The k-points can move a metal's low modes far: in our tests a denser mesh raised one by half in one metal, and made a large imaginary one real in another.", "The spectrum is that of this magnetic state, and weak moments that the real metal lacks could hide an instability.", "An instability that the Fermi surface causes between the calculated wavevectors could be missed, as could a weak one to a uniform strain.", "The Debye temperature is that of a Debye spectrum with the same mean frequency, and can lie far from the usual one, which rests on the sound waves.", "The dispersion's lines are in the reciprocal axes of the conventional cell, and run from Γ up to the wave that doubles the primitive cell. A point with * is interpolated, which is least sure for the lowest branches, and can make a real mode imaginary.", "The remaining notes are on the crystal's structure and ground state.", "r²SCAN+U can choose the wrong magnetic order, or give one to a crystal that really has none."], "caution": "Some of these results are doubtful; see the notes after them.", "values": {"has_imaginary_modes": false, "highest_frequency_cm-1": 617, "optical_frequencies_at_gamma_cm-1": [156, 185, 302, 302, 367, 367, 388, 433, 433, 473, 525, 526, 542, 542, 572], "frequencies_at_zone_boundary_cm-1": {"M": [77, 77, 142, 142, 259, 259, 286, 286, 421, 421, 439, 439, 497, 497, 538, 538, 538, 538], "X": [132, 132, 177, 177, 223, 223, 298, 298, 401, 401, 435, 435, 478, 478, 553, 553, 608, 608], "A": [163, 163, 219, 219, 282, 282, 312, 312, 331, 331, 479, 479, 510, 510, 512, 512, 597, 597], "R": [178, 178, 198, 198, 291, 291, 343, 343, 358, 358, 480, 480, 489, 489, 516, 516, 594, 594], "Z": [192, 192, 219, 219, 313, 313, 333, 333, 342, 342, 443, 443, 488, 488, 494, 494, 611, 611]}, "dispersion_cm-1": {"(ζ, 0, 0)": {"ζ = 0": [0, 0, 0, 156, 185, 302, 302, 367, 367, 388, 433, 433, 473, 525, 526, 542, 542, 572], "ζ = 1/8*": [31, 59, 63, 163, 183, 297, 298, 359, 371, 394, 433, 433, 473, 521, 528, 543, 551, 581], "ζ = 1/4*": [64, 111, 121, 175, 181, 281, 289, 341, 381, 401, 433, 434, 471, 508, 537, 547, 571, 597], "ζ = 3/8*": [99, 152, 158, 168, 197, 256, 286, 320, 393, 405, 433, 435, 472, 492, 547, 552, 594, 608], "ζ = 1/2": [132, 132, 177, 177, 223, 223, 298, 298, 401, 401, 435, 435, 478, 478, 553, 553, 608, 608]}, "(ζ, ζ, 0)": {"ζ = 0": [0, 0, 0, 156, 185, 302, 302, 367, 367, 388, 433, 433, 473, 525, 526, 542, 542, 572], "ζ = 1/8*": [38, 44, 110, 171, 181, 282, 304, 350, 378, 397, 429, 437, 472, 517, 531, 547, 549, 589], "ζ = 1/4*": [64, 90, 167, 187, 204, 229, 304, 320, 405, 414, 421, 438, 476, 503, 537, 551, 553, 603], "ζ = 3/8*": [75, 127, 139, 150, 239, 243, 294, 296, 420, 427, 430, 431, 490, 498, 531, 544, 545, 576], "ζ = 1/2": [77, 77, 142, 142, 259, 259, 286, 286, 421, 421, 439, 439, 497, 497, 538, 538, 538, 538]}, "(0, 0, ζ)": {"ζ = 0": [0, 0, 0, 156, 185, 302, 302, 367, 367, 388, 433, 433, 473, 525, 526, 542, 542, 572], "ζ = 1/8*": [55, 55, 119, 178, 213, 293, 293, 356, 356, 385, 438, 438, 476, 522, 530, 530, 534, 582], "ζ = 1/4*": [110, 110, 223, 229, 271, 271, 273, 334, 334, 378, 444, 444, 482, 507, 507, 520, 553, 602], "ζ = 3/8*": [160, 160, 243, 243, 286, 302, 318, 318, 327, 362, 445, 445, 489, 491, 491, 508, 584, 616], "ζ = 1/2": [192, 192, 219, 219, 313, 313, 333, 333, 342, 342, 443, 443, 488, 488, 494, 494, 611, 611]}}, "density_of_states": {"bin_width_cm-1": 40, "percent_of_modes": [0, 1, 2, 5, 9, 8, 3, 12, 10, 4, 3, 10, 15, 7, 7, 3]}, "mean_frequency_cm-1": 371, "mean_frequency_by_element_cm-1": {"Mo": 243, "O": 435}, "debye_temperature_of_the_mean_frequency_K": 711, "widest_gap_cm-1": 0, "zero_point_energy_meV_per_atom": 68.9, "vibrational_free_energy_meV_per_atom": {"50 K": 69, "100 K": 68, "200 K": 62, "298 K": 48, "600 K": -28, "1000 K": -185}, "vibrational_entropy_J_per_K_mol_atoms": {"50 K": 0.5, "100 K": 2.8, "200 K": 9.7, "298 K": 16.4, "600 K": 31.3, "1000 K": 43.5}, "isochoric_heat_capacity_J_per_K_mol_atoms": {"50 K": 1.4, "100 K": 5.9, "200 K": 14.4, "298 K": 18.9, "600 K": 23.2, "1000 K": 24.3}, "isochoric_specific_heat_at_298_K_J_per_g_K": 0.443, "mean_on_site_force_constant_N_per_m": {"Mo": 396, "O": 192}, "rms_displacement_along_one_axis_at_298_K_Å": {"Mo": 0.051, "O": 0.069}, "rms_displacement_along_one_axis_at_0_K_Å": {"Mo": 0.03, "O": 0.053}, "rms_displacement_by_axis_at_298_K_Å": {"Mo": {"c": 0.048, "perpendicular to c": 0.053}, "O": {"c": 0.065, "perpendicular to c": 0.072}}}, "measured": ["Measured on MoO2 (P21/c): heat capacity 18.66 J/(K·mol of atoms) (298 K).", "Measured on MoO2 (P21/c): heat capacity 56.01 J/(mol K) (298.15 K, evaluated compilation).", "Measured on MoO2 (P21/c): heat capacity 55.98 J/(mol K), or 18.66 J/(K·mol of atoms) (298 K).", "Measured on MoO2 (monoclinic, P21/c): highest zone-centre phonon 740 cm⁻¹ (film, Raman spectroscopy).", "Measured on MoO2 (P21/c): standard entropy 15.43 J/(K·mol of atoms) (298.15 K, evaluated compilation).", "Measured on MoO2 (P21/c): standard entropy 46.3 J/(mol K) (298 K)."], "structure": {"cell": {"a": 4.654, "c": 3.202}, "sites": [["Mo", "2a", 0, 0, 0], ["O", "4f", 0.3034, 0.3034, 0]], "relaxed_in": "r²SCAN+U (U = 2.7 eV on Mo)", "starting_structure": "a calculated one from the Materials Project"}, "ground_state": {"method": "r²SCAN+U", "program": "dft", "energy_above_hull_meV_per_atom": 0, "magnetic_order": "ferromagnetic"}, "notes_on_the_results": {"notes": ["The zone's boundary is listed only where a wave doubles the cell. The softest mode there has 87% of its kinetic energy on Mo and 13% on O, and moves the atoms mostly perpendicular to c. Mo moves furthest.", "The spectrum has no gap wider than 6 cm⁻¹.", "It's calculated as a metal, without LO–TO splitting, so if the real crystal has a gap, the top of each band of modes may be too low.", "The forces are those of its calculated ferromagnetic order at 0 K.", "The remaining notes are on the crystal's structure and ground state.", "Learned potentials relaxed some other structures of this formula and put them higher, and DFT didn't calculate them, so one may still be lower.", "The crystal comes out as a metal with its U, which suits insulators: a U favours moments, and an order of charges or orbitals that would open a gap can be missed.", "A U works against bonds between atoms of Mo or W, and favours moments in their place: in our tests with r²SCAN, it removed the pairs of MoO₂'s measured structure, and took the real La₂Mo₂O₇ from 9 to 67 meV per atom above the hull. Here such atoms have moments and lie near enough to bond, so those moments, the structure and any gap may be false, and the crystal may seem more stable than it is."]}, "run_times": {"this_property": ["r²SCAN+U single point (6 atoms, 1,536 k-points, spin-polarised): 20 s on 4 vCPUs (AMD EPYC).", "r²SCAN+U single point, 22 runs (spin-polarised): from 61 s (6 atoms, 1,536 k-points) to 6.2 min (24 atoms, 384 k-points) on 16 vCPUs, summing to 63 min.", "phonopy, phonon spectrum and thermal properties from given force constants (6 atoms): 1 s on 4 vCPUs (Intel Xeon).", "phonopy, phonon density of states from given force constants (6 atoms): 1 s on 4 vCPUs (Intel Xeon).", "phonopy, phonon dispersion from given force constants (6 atoms): 1 s on 4 vCPUs (Intel Xeon).", "Together these used 17 vCPU-hours."]}}